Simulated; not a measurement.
{"material": "amorphous SiO₂/largely crystalline HfO₂ with an oxide layer of 50% Lu and 50% P", "family": "dipole layers between amorphous silica and largely crystalline hafnia", "design": {"dopant": "P", "codopant": "Lu", "share": 50}, "added_cations_1e14_per_cm2": {"Lu": 3.63, "P": 3.63}, "method": "Learned potentials made this structure. NEP89 quenched the two films, and PET-MAD relaxed them, and then, with every mass set to 25 u, melted the middle of the stack at 5000 K, held it at 3200 K for 4.5 ps, cooled it to 1400 K in 9 ps and then to 100 K, and relaxed it. r²SCAN at 500 eV (PAW, Γ point, dipole correction) then relaxed it for up to 12 steps, towards 0.12 eV/Å. Atoms tagged 0 stayed where the potentials put them, and those tagged 2 moved as one body. The undoped stacks' and crystalline oxides' values were calculated beforehand in the DFT code, with the same PAW files. A threshold shift is the vacuum step of a blank, which is the same stack with a layer of HfO₂, less this stack's. In trials with P alone, no chain of bonds joined the silica to the hafnia in 3 of 16 cells. The shift of such a cell is that of two separate faces with the oxide between them, and not of a bonded gate stack.", "check_against_measurements": "This method missed its check: for six elements, differences between mean shifts were 0.32 V off, where 0.25 was allowed and predicting no change gives 0.44. That supports a large change's direction, and not its size. The other quantities are unchecked. No measured shift was compared for Lu. No measured shift was compared for P.", "limits": "There is no silicon channel, gate metal or fixed charge, and the layer was put at the interface by hand. The potentials have no explicit long-range electrostatics. PET-MAD's energies favour large dipoles more than r²SCAN's do, so it probably exaggerates differences between layers. The slab's free faces can set its gap. The melt's height is fixed by an assumed volume for each oxide, which the added thickness mostly repeats.", "note": "This is one small glass. Its step scatters from glass to glass by 0.6 to 1.2 V, depending on the layer, so only the mean of many is a prediction. A state's shares are as the DFT code divides it among the atoms, and another division would give other shares.", "zero_of_the_shifts": "The blank only adds HfO₂ to HfO₂, which should shift nothing, yet its vacuum step lies 0.26 ± 0.05 V from that of the stack with no layer, for an unknown cause. So the zero of these shifts is unsure by about that much, and those from the blank were mostly more negative than the measured ones.", "threshold_shift_of_all_cells_V": {"mean": -0.295, "standard_error": 0.094, "cells": 126, "mean_from_the_stack_with_no_layer": -0.034}, "r2SCAN": {"vacuum_step_hafnia_less_silica_eV": -1.181, "slab_gap_eV": 4.053, "highest_filled_state_shares": {"O": 0.95, "Si": 0.0, "Hf": 0.05, "Lu": 0.0, "P": 0.0}, "lowest_empty_state_shares": {"O": 0.41, "Si": 0.0, "Hf": 0.57, "Lu": 0.01, "P": 0.01}, "threshold_shift_V": -0.095, "largest_force_left_eV_per_angstrom": 0.041, "dopants": {"Lu": {"effective_coordination_number": 4.56, "oxygen_bond_angstrom": 2.168, "share_of_its_oxygens_on_Si": 0.37, "share_of_its_oxygens_on_Hf": 0.37}, "P": {"effective_coordination_number": 3.94, "oxygen_bond_angstrom": 1.541, "share_of_its_oxygens_on_Si": 0.0, "share_of_its_oxygens_on_Hf": 0.62}}, "Si_O_Si_bridges": 45, "oxygens_on_one_Si": 6, "O_O_bonds": 0}, "structure_from_the_learned_potentials": {"cell_angstrom": [10.5, 10.5, 30.0], "elements": "O O O O O O Si O Si Si Si O O O O O Si Si Si O O O O O O Si Si Si O O O Si O O O O Si O O O O Si O O O O Si Si O O Si Si O O Si O O O O O Si Si Si Si O O O Si O O O Si O O Hf O O Hf Hf Hf O O O Hf O O O O Hf O O O Hf O O Hf O O O O Hf O Hf O O Hf O O O O O O Hf Hf Hf O Hf Hf O O O Hf Hf O Hf O O O Hf O Hf O O O O O O O O Hf Hf O O Hf Lu O O O Lu O Lu P Lu O O O P P O O O O P O O O O O", "tags": "010001100100101110101101100111011110100001101111011100001100000110101010222211121121122122122121222111221222211122111111122211121211212121222211111111111111111111111111", "positions_angstrom": [[2.609, 7.785, 8.439], [8.403, 2.306, 11.649], [5.663, 5.964, 8.656], [4.306, 8.141, 6.491], [8.296, 1.01, 6.328], [7.451, 7.682, 12.202], [9.077, 0.913, 12.138], [8.242, 5.737, 7.651], [5.286, 4.387, 8.59], [0.541, 7.411, 12.178], [10.488, 8.053, 6.605], [6.395, 3.799, 7.581], [3.13, 2.325, 11.532], [2.153, 3.563, 5.871], [4.88, 3.899, 10.116], [1.395, 9.901, 9.344], [3.457, 3.796, 10.935], [8.825, 5.439, 6.165], [1.302, 8.286, 9.238], [3.838, 4.085, 7.928], [4.984, 0.948, 10.55], [3.656, 4.705, 12.322], [0.274, 1.742, 6.161], [10.058, 3.993, 12.803], [3.603, 8.899, 14.655], [6.728, 1.001, 6.658], [0.624, 3.317, 6.405], [4.074, 8.924, 13.145], [7.848, 6.939, 9.851], [9.944, 0.254, 10.951], [6.477, 1.127, 8.286], [5.826, 0.137, 9.461], [1.503, 6.312, 12.921], [5.637, 9.296, 12.857], [4.888, 1.643, 13.226], [6.797, 8.0, 7.675], [0.811, 3.518, 9.539], [1.538, 8.068, 6.087], [9.853, 0.628, 8.355], [2.889, 5.972, 6.416], [6.051, 10.086, 6.234], [3.06, 6.032, 13.169], [1.084, 1.952, 9.812], [4.785, 4.361, 5.511], [3.366, 10.138, 12.255], [2.119, 4.292, 10.151], [4.125, 1.07, 11.937], [0.323, 0.556, 9.629], [9.567, 6.902, 5.867], [9.91, 3.972, 10.202], [6.964, 9.216, 11.973], [8.2, 6.524, 11.353], [9.976, 4.324, 5.835], [4.895, 9.647, 8.556], [7.15, 6.618, 8.468], [6.222, 2.207, 5.674], [3.252, 5.359, 14.668], [1.267, 7.78, 10.759], [7.487, 4.775, 5.402], [0.604, 3.731, 7.959], [3.409, 4.463, 6.394], [5.507, 8.925, 7.237], [6.265, 3.812, 5.96], [9.053, 3.827, 11.579], [3.873, 7.346, 12.665], [0.049, 7.833, 8.257], [7.081, 10.294, 20.972], [2.859, 7.511, 6.856], [0.117, 8.579, 13.183], [9.984, 9.557, 6.256], [6.831, 9.719, 10.414], [9.77, 0.587, 6.748], [8.955, 3.704, 22.584], [1.962, 8.955, 22.591], [7.205, 10.368, 23.069], [3.705, 1.309, 24.598], [0.21, 4.713, 20.828], [0.117, 1.521, 18.403], [2.181, 3.653, 20.323], [5.457, 2.456, 24.172], [4.1, 8.389, 19.405], [1.34, 1.964, 19.835], [3.711, 9.0, 24.549], [8.832, 9.839, 20.154], [0.052, 7.35, 17.939], [1.958, 6.233, 22.781], [7.208, 6.559, 24.593], [7.275, 9.728, 18.538], [7.207, 5.118, 23.068], [1.958, 3.705, 22.587], [9.002, 5.338, 18.917], [5.46, 3.702, 22.585], [3.706, 10.368, 23.073], [6.749, 2.941, 19.441], [8.957, 8.952, 22.587], [2.634, 4.801, 16.635], [0.208, 6.559, 24.596], [5.456, 0.981, 22.784], [7.207, 1.31, 24.594], [9.145, 1.482, 19.822], [5.348, 9.882, 19.969], [8.139, 9.727, 16.082], [8.956, 2.456, 24.169], [3.708, 3.75, 24.543], [2.084, 4.921, 18.707], [1.959, 7.704, 24.174], [1.958, 0.982, 22.783], [0.206, 1.31, 24.596], [3.709, 6.557, 24.594], [0.476, 1.102, 16.069], [10.007, 9.892, 18.219], [0.681, 4.765, 16.012], [0.207, 10.369, 23.072], [3.708, 5.118, 23.068], [10.323, 6.53, 19.874], [3.596, 5.132, 20.969], [3.519, 6.473, 19.209], [9.488, 4.908, 17.018], [7.357, 4.848, 20.99], [2.194, 2.488, 14.851], [3.235, 6.684, 17.198], [5.458, 7.705, 24.169], [1.957, 2.455, 24.172], [0.206, 9.001, 24.547], [5.492, 4.274, 20.434], [4.074, 3.06, 19.522], [6.644, 1.057, 16.885], [8.957, 0.98, 22.781], [2.083, 9.228, 20.479], [5.456, 8.953, 22.585], [5.395, 2.396, 17.912], [4.815, 0.617, 18.641], [5.458, 6.23, 22.779], [9.622, 3.183, 18.067], [7.205, 9.001, 24.544], [5.282, 5.666, 19.083], [7.207, 3.752, 24.546], [1.823, 2.584, 17.335], [0.204, 3.752, 24.543], [0.207, 5.12, 23.069], [8.958, 7.705, 24.172], [8.958, 6.232, 22.782], [0.309, 10.031, 20.853], [8.651, 3.551, 20.085], [3.657, 8.965, 16.661], [9.046, 7.889, 20.194], [8.068, 10.224, 12.674], [0.628, 8.896, 16.112], [9.78, 9.775, 14.651], [6.378, 4.166, 14.481], [4.394, 3.356, 14.256], [6.959, 10.042, 17.008], [0.02, 3.008, 14.456], [1.82, 9.205, 18.284], [2.997, 0.55, 16.335], [1.721, 7.277, 20.218], [7.296, 4.272, 15.664], [1.975, 1.62, 16.131], [3.646, 10.372, 20.978], [6.733, 3.75, 16.969], [7.896, 5.68, 15.984], [9.933, 1.138, 13.515], [0.472, 8.804, 17.603], [5.731, 9.187, 16.701], [7.845, 4.942, 11.576], [9.753, 6.59, 11.674], [4.171, 3.443, 16.502], [8.69, 3.51, 15.506]]}, "structure_after_r2SCAN": {"cell_angstrom": [10.5, 10.5, 30.0], "elements": "O O O O O O Si O Si Si Si O O O O O Si Si Si O O O O O O Si Si Si O O O Si O O O O Si O O O O Si O O O O Si Si O O Si Si O O Si O O O O O Si Si Si Si O O O Si O O O Si O O Hf O O Hf Hf Hf O O O Hf O O O O Hf O O O Hf O O Hf O O O O Hf O Hf O O Hf O O O O O O Hf Hf Hf O Hf Hf O O O Hf Hf O Hf O O O Hf O Hf O O O O O O O O Hf Hf O O Hf Lu O O O Lu O Lu P Lu O O O P P O O O O P O O O O O", "tags": "010001100100101110101101100111011110100001101111011100001100000110101010222211121121122122122121222111221222211122111111122211121211212121222211111111111111111111111111", "positions_angstrom": [[2.609, 7.785, 8.439], [8.443, 2.398, 11.644], [5.663, 5.964, 8.656], [4.306, 8.141, 6.491], [8.296, 1.01, 6.328], [7.509, 7.786, 12.179], [9.146, 1.02, 12.118], [8.242, 5.737, 7.651], [5.286, 4.387, 8.59], [0.618, 7.433, 12.149], [10.488, 8.053, 6.605], [6.395, 3.799, 7.581], [3.147, 2.424, 11.556], [2.153, 3.563, 5.871], [4.907, 3.888, 10.103], [1.404, 9.919, 9.327], [3.475, 3.866, 10.906], [8.825, 5.439, 6.165], [1.306, 8.306, 9.218], [3.838, 4.085, 7.928], [4.948, 0.979, 10.498], [3.761, 4.857, 12.211], [0.274, 1.742, 6.161], [10.148, 4.1, 12.726], [3.788, 8.937, 14.625], [6.728, 1.001, 6.658], [0.624, 3.317, 6.405], [4.163, 9.056, 13.098], [7.865, 6.97, 9.838], [9.968, 0.309, 10.931], [6.477, 1.127, 8.286], [5.825, 0.152, 9.451], [1.606, 6.354, 12.895], [5.71, 9.442, 12.805], [5.09, 1.839, 13.094], [6.797, 8.0, 7.675], [0.823, 3.549, 9.533], [1.538, 8.068, 6.087], [9.853, 0.628, 8.355], [2.889, 5.972, 6.416], [6.051, 10.086, 6.234], [3.193, 6.185, 13.062], [1.108, 1.984, 9.806], [4.785, 4.361, 5.511], [3.409, 10.319, 12.343], [2.126, 4.344, 10.135], [4.195, 1.206, 11.925], [0.345, 0.587, 9.611], [9.567, 6.902, 5.867], [9.917, 4.029, 10.16], [7.053, 9.328, 11.957], [8.238, 6.603, 11.348], [9.976, 4.324, 5.835], [4.895, 9.647, 8.556], [7.15, 6.618, 8.468], [6.222, 2.207, 5.674], [3.568, 5.582, 14.54], [1.317, 7.776, 10.724], [7.487, 4.775, 5.402], [0.604, 3.731, 7.959], [3.409, 4.463, 6.394], [5.507, 8.925, 7.237], [6.265, 3.812, 5.96], [9.089, 3.913, 11.555], [3.911, 7.529, 12.506], [0.049, 7.833, 8.257], [7.579, 10.609, 20.825], [2.859, 7.511, 6.856], [0.271, 8.642, 13.124], [9.984, 9.557, 6.256], [6.883, 9.805, 10.396], [9.77, 0.587, 6.748], [9.474, 4.038, 22.425], [2.481, 9.289, 22.432], [7.724, 10.702, 22.91], [4.224, 1.643, 24.439], [0.712, 5.028, 20.679], [0.593, 1.819, 18.266], [2.669, 3.969, 20.199], [5.976, 2.79, 24.013], [4.556, 8.704, 19.22], [1.836, 2.296, 19.675], [4.23, 9.334, 24.39], [9.33, 10.14, 20.028], [0.531, 7.665, 17.798], [2.478, 6.567, 22.622], [7.727, 6.893, 24.434], [7.688, 10.009, 18.403], [7.726, 5.452, 22.909], [2.477, 4.039, 22.428], [9.488, 5.638, 18.742], [5.979, 4.036, 22.426], [4.226, 10.702, 22.914], [7.24, 3.272, 19.268], [9.476, 9.287, 22.428], [3.034, 5.055, 16.515], [0.728, 6.893, 24.437], [5.975, 1.315, 22.625], [7.727, 1.644, 24.435], [9.636, 1.783, 19.689], [5.852, 10.173, 19.81], [8.538, 9.953, 15.981], [9.475, 2.79, 24.01], [4.228, 4.085, 24.384], [2.542, 5.208, 18.578], [2.478, 8.038, 24.014], [2.477, 1.317, 22.624], [0.726, 1.645, 24.437], [4.228, 6.891, 24.435], [0.894, 1.378, 15.941], [10.43, 10.187, 18.074], [1.073, 4.99, 15.897], [0.726, 10.704, 22.913], [4.227, 5.452, 22.908], [10.81, 6.83, 19.699], [4.099, 5.459, 20.814], [3.992, 6.773, 19.055], [9.872, 5.162, 16.84], [7.874, 5.17, 20.827], [2.574, 2.738, 14.672], [3.673, 6.94, 17.065], [5.977, 8.039, 24.01], [2.476, 2.79, 24.012], [0.726, 9.335, 24.388], [6.004, 4.619, 20.272], [4.572, 3.404, 19.361], [7.092, 1.351, 16.741], [9.476, 1.314, 22.622], [2.585, 9.539, 20.326], [5.975, 9.287, 22.426], [5.848, 2.711, 17.771], [5.287, 0.941, 18.529], [5.977, 6.564, 22.62], [10.086, 3.46, 17.925], [7.724, 9.336, 24.385], [5.789, 6.033, 18.953], [7.726, 4.086, 24.386], [2.283, 2.853, 17.17], [0.724, 4.086, 24.384], [0.726, 5.454, 22.91], [9.477, 8.039, 24.013], [9.477, 6.566, 22.623], [0.816, 10.361, 20.696], [9.14, 3.856, 19.919], [4.056, 9.222, 16.594], [9.54, 8.191, 20.033], [8.147, 10.34, 12.665], [1.064, 9.2, 15.977], [10.124, 9.956, 14.565], [6.792, 4.292, 14.309], [4.753, 3.607, 14.106], [7.362, 10.331, 16.882], [0.349, 3.154, 14.315], [2.252, 9.551, 18.141], [3.427, 0.821, 16.144], [2.2, 7.594, 20.061], [7.712, 4.496, 15.477], [2.399, 1.886, 15.962], [4.155, 10.669, 20.831], [7.145, 4.118, 16.832], [8.348, 5.908, 15.66], [10.104, 1.294, 13.42], [0.91, 9.12, 17.465], [6.128, 9.501, 16.548], [7.881, 5.022, 11.577], [9.79, 6.658, 11.686], [4.594, 3.722, 16.344], [9.073, 3.667, 15.415]]}, "run_times": ["melt and quench of 2 cells with the learned potential PET-MAD, 64 runs (168 atoms): 2,691 to 5,800 s each on 4 vCPUs (AMD EPYC, Intel Xeon).", "r²SCAN relaxation, 128 runs (168 atoms): 142 to 1,393 s each on 16 vCPUs (AMD EPYC, Intel Xeon).", "HSE06 single point, 4 runs (168 atoms): 432 to 876 s each on 16 vCPUs (AMD EPYC, Intel Xeon)."]}